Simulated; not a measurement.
{"formula": "YHSe", "space_group": "P-6m2", "property": "Seebeck coefficient against doping and temperature", "of": {"carriers": "holes"}, "method": {"name": "Boltzmann equation at a constant relaxation time, on r²SCAN's bands with spin–orbit coupling", "program": "The DFT code and BoltzTraP2 26.3.1", "known_error": "In our only tests with gaps over 1 eV in r²SCAN, on three oxides and TiCoSb, whose gaps reach 2.2 eV, it fell short of all 14 measured coefficients, typically by a third."}, "notes": ["BoltzTraP2 interpolated the bands from 114 k-points that symmetry leaves distinct, and misses further points near the edges by about 1 meV.", "Each mass is that of one parabolic band with as many holes and the same conductivity or Seebeck coefficient.", "The values without an axis are for grains of all orientations side by side.", "While one sign of carrier conducts, the coefficient depends on how the relaxation time changes with energy, and not on its length. The second set of values has scattering in proportion to the density of states, which in doped crystals missed measurements by more, nearly always falling short, and sometimes had the wrong sign.", "Doping only moves the Fermi level in the static crystal's bands, which is crude at 10²¹ per cm³. Phonon drag and polarons are left out, and whether the crystal can be so doped or so heated isn't calculated.", "The remaining notes are on the crystal's structure and ground state.", "The gap in r²SCAN is typically 20 to 30% too narrow, by our tests."], "caution": "Some of these results are doubtful; see the notes after them.", "structure": {"cell": {"a": 3.839, "c": 3.919}, "sites": [["Y", "1a", 0, 0, 0], ["H", "1c", "1/3", "2/3", 0], ["Se", "1f", "2/3", "1/3", 0.5]], "relaxed_in": "r²SCAN", "starting_structure": "a calculated one from the Materials Project"}, "values": {"net_doping_per_cm3": [1e+18, 1e+19, 1e+20, 1e+21], "seebeck_coefficient_microvolt_per_K": {"300 K": [347, 164, 48, null], "600 K": [440, 247, 93, null], "900 K": [498, 304, 135, null]}, "seebeck_coefficient_with_scattering_by_density_of_states_microvolt_per_K": {"300 K": [294, 119, 19, null], "600 K": [382, 192, 44, null], "900 K": [434, 240, 71, null]}, "seebeck_coefficient_by_axis_microvolt_per_K": {"a": {"300 K": [347, 164, 48, null], "600 K": [440, 247, 93, null], "900 K": [498, 303, 133, null]}, "c": {"300 K": [348, 165, 49, null], "600 K": [443, 250, 98, null], "900 K": [509, 314, 154, null]}}, "conductivity_over_relaxation_time_1e18_per_ohm_m_s": {"300 K": [0.11, 1.1, 8.6, null], "600 K": [0.099, 0.97, 8.2, null], "900 K": [0.089, 0.88, 7.7, null]}, "conductivity_over_relaxation_time_by_axis_1e18_per_ohm_m_s": {"a": {"300 K": [0.15, 1.4, 12, null], "600 K": [0.14, 1.3, 11, null], "900 K": [0.12, 1.2, 11, null]}, "c": {"300 K": [0.026, 0.26, 2.2, null], "600 K": [0.024, 0.24, 2.1, null], "900 K": [0.023, 0.22, 2.0, null]}}, "fermi_level_below_the_valence_band_top_eV": {"300 K": [-0.04, 0.04, 0.21, null], "600 K": [-0.14, -0.01, 0.2, null], "900 K": [-0.26, -0.07, 0.17, null]}, "conductivity_mass_in_electron_masses": {"300 K": [0.26, 0.27, 0.33, null], "600 K": [0.29, 0.29, 0.34, null], "900 K": [0.32, 0.32, 0.37, null]}, "seebeck_mass_in_electron_masses": {"300 K": [0.32, 0.32, 0.35, null], "600 K": [0.33, 0.33, 0.36, null], "900 K": [0.35, 0.35, 0.38, null]}, "highest_power_factor_over_relaxation_time_1e10_W_per_m_K2_s": {"300 K": 2.9, "600 K": 7.7, "900 K": 16}, "doping_at_that_power_factor_per_cm3": {"300 K": 1e+19, "600 K": 4e+19, "900 K": 6e+20}, "seebeck_coefficient_at_that_power_factor_microvolt_per_K": {"300 K": 137, "600 K": 138, "900 K": 74}, "with_a_coefficient_of_at_least_100_microvolt_per_K": {"highest_power_factor_over_relaxation_time_1e10_W_per_m_K2_s": {"900 K": 14}, "doping_at_that_power_factor_per_cm3": {"900 K": 1e+20}, "seebeck_coefficient_at_that_power_factor_microvolt_per_K": {"900 K": 126}}, "gap_of_these_bands_eV": 2.06}, "ground_state": {"method": "r²SCAN", "program": "dft", "energy_above_hull_meV_per_atom": 0, "magnetic_order": "none"}, "notes_on_the_results": {"notes": ["The bands have a gap of 2.06 eV, against a gap of 2.07 eV without spin–orbit coupling.", "Within 0.3 eV of their top, the valence bands have maxima at A (one valley). Valleys with a barrier of under 15 meV between them count as one.", "A null Seebeck coefficient at one doping is where the Fermi level would lie over 0.5 eV beyond the gap, which wasn't calculated.", "The highest power factor is sought among the dopings of 10¹⁷ to 10²¹ per cm³ that give the coefficient the carriers' own sign, and leave the Fermi level within 0.5 eV of the gap. At 900 K it is still rising at one of those limits. At 900 K its coefficient is under 100 μV/K in size, so the carriers' own conduction of heat would leave a poor thermoelectric.", "The remaining notes are on the crystal's structure and ground state.", "An estimate puts this formula's other structure higher. It rests on a stored DFT result in the DFT code's r²SCAN+rVV10, shifted by a fit to the scale of the DFT code's r²SCAN. Only the shift depends on a structure that a learned potential relaxed."]}, "run_times": {"this_property": ["r²SCAN+SOC single point with band energies, 3 runs (3 atoms, 6×6×6 k-mesh): from 7 s (bands at 40 k-points) to 8 s (bands at 84 k-points) on 4 vCPUs (AMD EPYC), summing to 22 s.", "BoltzTraP2, band interpolation and Boltzmann transport (3 atoms, 12 bands, 114 irreducible k-points): 9 s on 4 vCPUs (AMD EPYC).", "BoltzTraP2, band interpolation and search for valleys (3 atoms, 12 bands, 114 irreducible k-points): 5 s on 4 vCPUs (AMD EPYC).", "Together these used 2.4 vCPU-minutes."]}}